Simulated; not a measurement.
{"formula": "LaAgSi", "space_group": "P6_3mc", "property": "optical response and colour of a metal", "method": {"name": "r²SCAN", "program": "dft", "known_error": "In our tests on 21 metals, its reflectance near 633 nm missed the measured one by 4 percentage points in the median, but by 19 to 28 in copper, TiN and AuAl₂, and in an earlier test by 38 in VN."}, "notes": ["The spectrum is that of independent particles, without local fields or spin–orbit coupling. The free electrons' damping isn't calculated, but taken as 0.1 eV. The transitions between bands are smeared by 0.1 eV, and their lifetimes, which would smooth peaks and dips, are left out.", "A reflectance is a flat surface's at normal incidence, and the colour is that of its mirror reflection in daylight. They and ε are means over polarisations. The film is free-standing and has that mean ε, and the sunlight is AM1.5G. The sphere is far smaller than the wavelength, and a value for a range is a mean over photon energy.", "r²SCAN puts the filled d bands of Ag too high, so any transitions from them begin too low, in a true metal by some tenths of an eV. r²SCAN misplaces the f levels of La, so the transitions from or to them are unreliable.", "The lowest plasmon is taken as the first energy at which ε₁ rises through zero with an ε₂ under 2, or under 5 if that zero is sharp. The strongest peak of energy loss can lie far higher. Over 8 eV ε₁ often grazes zero, so the plasmon can be many eV wide, and another zero could have counted. Its energy hasn't been tested against measurement."], "values": {"unscreened_plasma_energy_of_free_electrons_eV": 1.86, "least_unscreened_plasma_energy_over_polarisations_eV": 0.94, "polarisation_of_plasmon_and_onset": "across c", "lowest_plasmon_eV": 12.74, "interband_onset_eV": null, "reflectance_percent": {"450 nm": 40, "550 nm": 43, "633 nm": 49, "650 nm": 51}, "permittivity_at_633_nm": {"ε1": 0.15, "ε2": 15}, "interband_ε2": {"0.5 eV": 3.2, "0.75 eV": 6.9, "1 eV": 29, "1.25 eV": 36, "1.5 eV": 25, "2 eV": 14, "3 eV": 11, "5 eV": 7.7}, "colour_CIELAB": {"L*": 72, "a*": 4, "b*": 3, "C*": 5}, "sunlight_absorbed_by_an_opaque_piece_percent": 50, "daylight_through_a_10_nm_film_percent": 34, "width_of_hyperbolic_range_eV": 0.03, "absorption_of_a_small_sphere_in_water_um2_per_um3": {"400 to 700 nm": 17, "700 to 1350 nm": 4.5}, "mean_interband_ε2_from_800_to_2500_nm": 22}, "structure": {"cell": {"a": 4.471, "c": 8.203}, "sites": [["La", "2a", 0, 0, 0], ["Ag", "2b", "1/3", "2/3", 0.2485], ["Si", "2b", "1/3", "2/3", 0.7554]], "relaxed_in": "r²SCAN", "starting_structure": "a calculated one from the Open Quantum Materials Database"}, "ground_state": {"method": "r²SCAN", "program": "dft", "energy_above_hull_meV_per_atom": 0, "magnetic_order": "none"}, "notes_on_the_results": {"notes": ["The free electrons' plasma energy is 1.86 eV (2.2 across c and 0.9 along c). The plasmon is given for light polarised across c, where the crystal conducts best. That polarisation's ε₁ first rises through zero at 0.41 eV, but with an ε₂ of 9.1 that is too damped to count as a plasmon. The lowest zero that is sharp, or has little loss, is the plasmon at 12.74 eV. By axis, the lowest plasmons are: none under 8 eV (a zero at 0.41 eV is too damped) across c and 7.09 eV (a zero at 0.15 eV is too damped) along c.", "Up to 8 eV, the mean ε₂ of the transitions between bands has local peaks of 41 at 1.2 eV and 4.0 at 7.5 eV. For light polarised across c, the ε₂ of the transitions between bands is already over 1 at 0.3 eV, the lowest energy that is looked at, so no onset is given. A clear window, in which it stays under 1 just above the plasmon, is looked for only where the plasmon lies under 5 eV.", "The absorption of a small sphere of it in water has no strong, clear peak between 0.5 and 5 eV, but rises to 58 μm² per μm³ by 5 eV. The sphere's plasmon needs ε₁ near −3.5 and a small ε₂.", "From 4.30 eV to 5.27 eV, ε₁ is negative for one polarisation and positive for another, and that is the widest of several such stretches. But to count as hyperbolic it has to be larger in size than ε₂ in both, and no such range is 0.05 eV wide. Within that stretch it comes nearest at 5.08 eV, where ε is 1.9 + 9.0i across c and −1.8 + 6.6i along c."]}, "run_times": {"this_property": ["r²SCAN single point with independent-particle optics (6 atoms, 600 k-points, 65 empty bands, k·p interpolation between the k-points): 13 min on 4 vCPUs (AMD EPYC)."]}}